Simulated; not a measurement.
{"formula": "LiYbAlF6", "space_group": "P-31c", "property": "relaxed structure and formation energy", "method": {"name": "r²SCAN", "program": "our DFT code", "known_error": "On oxides and halides in our tests, it missed measured formation enthalpies by 0.07 eV per atom and volumes by 1% on average."}, "notes": ["A learned potential took the relaxation's first steps, and DFT finished it. No distortion of lower symmetry was looked for, except any that an order of spins or orbitals brings, so the crystal may be unstable against one.", "The values with spin–orbit coupling rest on a further run, with no atom moved. All the others leave it out. In our tests on six compounds, our DFT code and VASP differed by 0.01 eV per atom on average in the coupling's effect on the formation energy.", "The hull is built from a list of measured and predicted phases of these elements, in the same method. Most of those were relaxed by a learned potential and then loosely by DFT, which in a few left the potential's cell as it was.", "The formation energy is relative to bcc Li, fcc Yb, fcc Al and F₂ molecules.", "Our list of phases has no other structure of this formula, so none was compared.", "r²SCAN binds trivalent Yb too weakly, by about 0.6 eV for each Yb atom beyond its usual error, and divalent YbCl₂ by 0.4, in our tests against measurement.", "With spin–orbit coupling a gap in r²SCAN is usually too narrow, so it needn't be nearer the real one than the gap without."], "caution": "Some of these results are doubtful; see the notes after them.", "structure": {"cell": {"a": 5.019, "c": 9.845}, "sites": [["Li", "2c", "1/3", "2/3", 0.25], ["Yb", "2b", 0, 0, 0], ["Al", "2d", "2/3", "1/3", 0.25], ["F", "12i", 0.0287, 0.3797, 0.6453]], "relaxed_in": "r²SCAN", "before_relaxation": {"source": "a calculated one from the Materials Project", "space_group": "P-31c", "cell": {"a": 5.046, "c": 9.577}, "sites": [["Li", "2c", "1/3", "2/3", 0.25], ["Yb", "2b", 0, 0, 0], ["Al", "2d", "2/3", "1/3", 0.25], ["F", "12i", 0.0309, 0.3724, 0.6412]]}}, "values": {"formation_energy_eV_per_atom": -3.781, "energy_above_hull_meV_per_atom": 0, "cohesive_energy_eV_per_atom": 5.17, "band_gap_eV": 0.25, "gap_is_direct": true, "least_direct_gap_eV": 0.25, "density_g_per_cm3": 4.96, "volume_Å3_per_atom": 11.93, "magnetic_order": "none", "formation_energy_with_spin_orbit_eV_per_atom": -3.766, "band_gap_with_spin_orbit_eV": 0.0, "states_at_fermi_level_with_spin_orbit_per_eV_per_atom": null, "dimensions_of_bonding": 3, "is_polar": false, "nearest_neighbours_Å": {"Al–F": 1.81, "Li–F": 2.0, "Yb–F": 2.33}, "neighbours": {"Li": "6 F at 2.00 Å [LiF₆ octahedron, angles 76 to 96°]", "Yb": "6 F at 2.33 Å [YbF₆ octahedron, angles 86 to 94°]", "Al": "6 F at 1.81 Å [AlF₆ octahedron, angles 86 to 93°]", "F": "1 Al at 1.81 Å, 1 Li at 2.00 Å and 1 Yb at 2.33 Å"}, "shortest_distances_of_other_pairs_Å": {"Li–Al": 2.9, "Li–Yb": 3.8, "Yb–Al": 3.8}, "lowest_mixture_of_other_formulas": [{"formula": "Li3AlF6", "space_group": "C2/c", "share_of_atoms": 0.37, "formation_energy_eV_per_atom": -3.476, "structure_is_from": "the Materials Project"}, {"formula": "YbF2", "space_group": "Fm-3m", "share_of_atoms": 0.333, "formation_energy_eV_per_atom": -4.026, "structure_is_by_analogy": true}, {"formula": "AlF3", "space_group": "R-3c", "share_of_atoms": 0.296, "formation_energy_eV_per_atom": -3.87, "structure_is_from": "the Materials Project"}], "energy_above_that_mixture_meV_per_atom": -6}, "notes_on_the_results": {"notes": ["With a gap as narrow as this crystal's, r²SCAN can put the wrong valley lowest, as it does in Ge.", "Through its 6 F, Li shares edges with 3 Al, and corners with 6 Yb. Through its 6 F, Yb shares corners with 6 Li and 6 Al. Through its 6 F, Al shares edges with 3 Li, and corners with 6 Yb.", "The relaxed crystal is itself among the listed phases, one from the Materials Project, and the Materials Project or the COD lists a sample in its space group.", "No moments survive from a start with parallel spins.", "The band gap is direct, at Γ. The valence bands are as high at M, to within 0.01 eV. r²SCAN puts ytterbium's filled 4f states too high, so the real gap may be much wider than r²SCAN's.", "With spin–orbit coupling it has no gap, as the valence and conduction bands touch.", "No value is given for the states at the Fermi level with spin–orbit coupling, since the states vary too steeply with energy there for an average to describe them."]}, "run_times": {"relaxation_and_ground_state": ["Our DFT code, r²SCAN single point, 5 runs (18 atoms): from 5 s (75 k-points, light settings) to 22 s (48 k-points, spin-polarised) on 4 vCPUs (AMD EPYC), summing to 67 s.", "Our DFT code, r²SCAN relaxation (18 atoms, 108 k-points, 5 steps): 17 s on 16 vCPUs (AMD EPYC).", "Our DFT code, r²SCAN single point with band energies (18 atoms, 144 k-points, bands at 72 k-points): 9 s on 16 vCPUs (AMD EPYC).", "Our DFT code, r²SCAN single point with band energies (18 atoms, 144 k-points, bands at 10 k-points): 13 s on 4 vCPUs (AMD EPYC).", "Our DFT code, r²SCAN+SOC single point with band energies (18 atoms, 75 k-points, bands at 10 k-points): 28 s on 16 vCPUs (AMD EPYC).", "Our DFT code, r²SCAN+SOC single point with density of states (18 atoms, 108 k-points, 864-point k-mesh for the density of states): 1.8 min on 16 vCPUs (AMD EPYC).", "Together these used 48 vCPU-minutes."]}}